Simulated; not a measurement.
{"formula": "C15H11BF2N2", "space_group": "C2/c", "property": "spin–orbit splittings at the band edges", "method": {"name": "r²SCAN with spin–orbit coupling", "program": "dft", "known_error": "In our tests on 11 semiconductors with no atom heavier than tellurium, r²SCAN's split-off energies were typically 5% under the measured ones (in Carrier and Wei, arXiv:cond-mat/0403409), while its gaps are usually too narrow, and its spin splittings have had only one test against measurement (Sakano et al., arXiv:1205.3005)."}, "notes": ["The bands, and so the gap, were made self-consistent with spin–orbit coupling, with no atom moved.", "The crystal has an inversion, which with time reversal keeps every level twofold, so no band's spins are split.", "Coordinates of k are in the reciprocal axes of the conventional cell."], "caution": "The crystal's structure or ground state is in some doubt; see the notes after the results.", "structure": {"cell": {"a": 6.16, "b": 20.324, "c": 9.887, "beta": 102.11}, "sites": [["C", "4e", 0, 0.0184, 0.25], ["C", "4e", 0, 0.1558, 0.25], ["C", "4e", 0, 0.9458, 0.25], ["C", "8f", 0.0226, 0.3796, 0.4389], ["C", "8f", 0.1046, 0.4341, 0.1103], ["C", "8f", 0.1092, 0.3243, 0.1062], ["C", "8f", 0.1598, 0.0533, 0.1974], ["C", "8f", 0.1595, 0.1217, 0.1971], ["C", "8f", 0.1888, 0.0888, 0.8153], ["H", "4e", 0, 0.209, 0.25], ["H", "8f", 0.0614, 0.4854, 0.0975], ["H", "8f", 0.0701, 0.2731, 0.0848], ["H", "8f", 0.1896, 0.3783, 0.5002], ["H", "8f", 0.2847, 0.1482, 0.1565], ["H", "8f", 0.2815, 0.0265, 0.1545], ["B", "4e", 0, 0.7971, 0.25], ["N", "8f", 0.192, 0.157, 0.8198], ["F", "8f", 0.0687, 0.2425, 0.6519]], "relaxed_in": "r²SCAN+rVV10", "starting_structure": "a measured one from the Crystallography Open Database"}, "values": {"r²SCAN_gap_without_the_coupling_eV": 1.85, "r²SCAN_gap_with_the_coupling_eV": 1.85, "valence_top_at": "near k = (0.51, 0.07, −0.36)", "conduction_bottom_at": "near k = (0.51, 0.07, −0.19)", "valence_spin_splitting_meV": 0, "valence_spin_splitting_coefficient_α_eV_Å": 0, "conduction_spin_splitting_meV": 0, "conduction_spin_splitting_coefficient_α_eV_Å": 0}, "ground_state": {"method": "r²SCAN+rVV10", "program": "dft", "energy_above_hull_meV_per_atom": 201, "magnetic_order": "none"}, "notes_on_the_results": {"notes": ["Without the coupling, neither edge is a threefold level that lies clear of the other bands, so no split-off energy is given.", "The remaining notes are on the crystal's structure and ground state.", "In our tests on crystals of molecules, so narrow a gap in r²SCAN+rVV10 was typically 25 to 40% narrower than HSE06's, which may itself be too narrow."]}, "run_times": {"this_property": ["r²SCAN single point, 2 runs (62 atoms): 8 s (20 k-points) and 15 s (60 k-points) on 16 vCPUs (AMD EPYC).", "r²SCAN single point with band energies, 3 runs (62 atoms, 20 k-points): from 11 s (bands at 15 k-points) to 19 s (bands at 65 k-points) on 16 vCPUs (AMD EPYC), summing to 46 s.", "r²SCAN+SOC single point with band energies (62 atoms, 20 k-points, with a search for the band edges over many further k-points): 38 s on 16 vCPUs (Intel Xeon).", "Together these used 29 vCPU-minutes."]}}